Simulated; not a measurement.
{"formula": "YbCuSi", "space_group": "P6_3/mmc", "property": "surface energy and work function", "of": {"face": "(0 0 0 1)", "terminations": ["CuSi, with Yb at 1.96 Å beneath it as cut", "Yb, with CuSi at 1.96 Å beneath it as cut"]}, "method": {"name": "r²SCAN on a slab", "program": "dft", "known_error": "In our r²SCAN tests on four faces of Fe and Ni, work functions were 0.25 to 1.0 eV too low, and Fe's mean surface energy matched measurement; other magnets' are untested."}, "notes": ["The slab was started in the crystal's magnetic order, and no other was tried at the face.", "Its f electrons can settle in other orbitals than the crystal's, which isn't checked directly. In our tests that moved a metal's surface energy by about 0.1 J/m², and made an oxide's far too high.", "The surface stress is rough: in our test on one face of a metal, it went from 0.8 to 1.9 N/m with the mesh and the thickness.", "The moments are sizes, for each element's outermost atoms, however deep those lie. Each is within a sphere whose radius is about 0.4 of its atom's shortest bond, so a change in that bond at the face changes the value by that alone.", "The cut breaks 21.0 Yb–Cu (3.05 Å) and 21.0 Yb–Si (3.05 Å) bonds per nm², for the two new faces together.", "The slab's two sides differ, so its energy and stress are their means, and any pair of numbers is in the order of the terminations.", "The slab is bare and stoichiometric. A learned potential (PET-OMat) chose its cut and starting positions, from which r²SCAN relaxed it, with its middle held. A reconstruction may have been missed, and no other thickness was tried.", "The values leave out spin–orbit coupling.", "The remaining notes are on the crystal's structure and ground state.", "r²SCAN binds trivalent Yb too weakly, by about 0.6 eV for each Yb atom beyond its usual error, and divalent YbCl₂ by 0.4, in our tests against measurement. It also puts Yb's filled 4f levels too high, which narrows the gap of a compound of divalent Yb or closes it."], "caution": "The crystal's structure or ground state is in some doubt; see the notes after the results.", "values": {"mean_surface_energy_J_per_m2": 1.52, "work_function_eV": [4.89, 2.99], "mean_tensile_surface_stress_averaged_over_directions_N_per_m": -0.5, "outer_atoms_move_out_from_slab_middle_A": [{"Cu": -0.12, "Si": -0.19}, {"Yb": -0.18}], "moment_within_spheres_of_topmost_atoms_μB": [{"Yb": 0.01}, {"Yb": 0.0}], "their_moment_within_spheres_in_the_crystal_μB": [{"Yb": 0.4}, {"Yb": 0.4}]}, "structure": {"cell": {"a": 4.059, "c": 7.824}, "sites": [["Yb", "2a", 0, 0, 0], ["Cu", "2c", "1/3", "2/3", 0.25], ["Si", "2d", "1/3", "2/3", 0.75]], "relaxed_in": "r²SCAN", "starting_structure": "a measured one from the Crystallography Open Database", "slab": {"atoms": 12, "thickness_A": 15.6, "surface_cell": {"a": 4.06, "b": 4.06, "gamma": 120.0}}}, "ground_state": {"method": "r²SCAN", "program": "dft", "energy_above_hull_meV_per_atom": 0, "magnetic_order": "antiferromagnetic", "kind_of_order_is_decided_in_this_method": false}, "notes_on_the_results": {"notes": ["Another cut of this face gives 1.47 J/m².", "The remaining notes are on the crystal's structure and ground state.", "Its volume ends 6% larger and its cell's c ends 9% longer than in the measured structure from which it began, which is beyond the usual error.", "Learned potentials relaxed some other structures of this formula and put them higher, and DFT didn't calculate them, so one may still be lower.", "The magnetic order is undecided, since the lowest states are too close to rank with confidence. DFT often gives a metal weak moments that the real one lacks, so this one's may not be real.", "Spin–orbit coupling takes the ground state's density of states at the Fermi level from 1.56 to 2.17 per eV per atom. So large a change may come from a sharp peak, and is then unreliable.", "Spin–orbit coupling takes the ground state's largest spin moment from 0.41 to 0.26 μB."]}, "run_times": {"this_property": ["The learned potential PET-OMat, first guess at the structure, which DFT may not use (12 atoms): 8 s on 4 vCPUs (AMD EPYC).", "The learned potential PET-OMat, screening and relaxations of candidate slabs, 3 runs (at most 96 atoms): from 31 s (1 face) to 6.1 min (13 faces) on 16 vCPUs (AMD EPYC), summing to 7.8 min.", "r²SCAN relaxation in a fixed cell, 7 runs (spin-polarised, cell with vacuum): from 32 s (12 atoms, 81 k-points, 5 steps) to 14 min (60 atoms, 18 k-points, 7 steps) on 16 vCPUs, summing to 34 min.", "r²SCAN single point, 9 runs (spin-polarised): from 28 s (12 atoms, 196 k-points, cell with vacuum) to 25 min (60 atoms, 42 k-points, cell with vacuum) on 16 vCPUs, summing to 54 min.", "Together these used 26 vCPU-hours.", "These runs were for 5 cuts of its faces together."]}}